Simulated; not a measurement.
{"formula": "Tl4UO2(CO3)3", "space_group": "C2/c", "property": "spin–orbit splittings at the band edges", "method": {"name": "r²SCAN with spin–orbit coupling", "program": "dft", "known_error": "In our tests on 11 semiconductors with no atom heavier than tellurium, r²SCAN's split-off energies were typically 5% under the measured ones (in Carrier and Wei, arXiv:cond-mat/0403409), while its gaps are usually too narrow, and its spin splittings have had only one test against measurement (Sakano et al., arXiv:1205.3005)."}, "notes": ["The bands, and so the gap, were made self-consistent with spin–orbit coupling, with no atom moved.", "The crystal has an inversion, which with time reversal keeps every level twofold, so no band's spins are split.", "Coordinates of k are in the reciprocal axes of the conventional cell.", "The remaining notes are on the crystal's structure and ground state.", "Where empty 5f levels set the gap, that in r²SCAN can be far narrower than a hybrid functional's, and we haven't tested it against measurement.", "With spin–orbit coupling a gap in r²SCAN is usually too narrow, so it needn't be nearer the real one than the gap without."], "caution": "The crystal's structure or ground state is in some doubt; see the notes after the results.", "structure": {"cell": {"a": 10.664, "b": 9.326, "c": 12.815, "beta": 95.22}, "sites": [["Tl", "8f", 0.1058, 0.1833, 0.0497], ["Tl", "8f", 0.1834, 0.3482, 0.3518], ["U", "4e", 0, 0.6957, 0.25], ["C", "4e", 0, 0.0029, 0.25], ["C", "8f", 0.1123, 0.4619, 0.5881], ["O", "4e", 0, 0.1378, 0.25], ["O", "8f", 0.0448, 0.0729, 0.6764], ["O", "8f", 0.0618, 0.4749, 0.1648], ["O", "8f", 0.0964, 0.3232, 0.5847], ["O", "8f", 0.1564, 0.3048, 0.8193], ["O", "8f", 0.1713, 0.4711, 0.0234]], "relaxed_in": "r²SCAN", "starting_structure": "a calculated one from the Materials Project"}, "values": {"r²SCAN_gap_without_the_coupling_eV": 2.11, "r²SCAN_gap_with_the_coupling_eV": 1.93, "valence_top_at": "Γ", "conduction_bottom_at": "near k = (0.33, 0.33, 0.33)", "valence_spin_splitting_meV": 0, "valence_spin_splitting_coefficient_α_eV_Å": 0, "conduction_spin_splitting_meV": 0, "conduction_spin_splitting_coefficient_α_eV_Å": 0}, "ground_state": {"method": "r²SCAN", "program": "dft", "energy_above_hull_meV_per_atom": 0, "magnetic_order": "none"}, "notes_on_the_results": {"notes": ["Without the coupling, neither edge is a threefold level that lies clear of the other bands, so no split-off energy is given.", "The remaining notes are on the crystal's structure and ground state.", "The ground state's band edges weren't searched for again with spin–orbit coupling, so its gap with that may be too wide."]}, "run_times": {"this_property": ["r²SCAN+SOC single point with band energies (38 atoms, 16 k-points, with a search for the band edges over many further k-points): 28 s on 16 vCPUs (AMD EPYC)."]}}